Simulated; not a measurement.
{"formula": "VFeIrZn", "space_group": "F-43m", "property": "magnetic moments under pressure", "method": {"name": "r²SCAN, from cells of slightly less and more volume with the shape and atoms relaxed, at 0 K", "program": "dft", "known_error": "In our tests of r²SCAN on three strongly magnetic metals, the net moment's fall with pressure was within 12% of the measured one in two of them, but three times too small in YFe₂, and in 29 crystals whose d ln m/d ln V was 1 or more, another meta-GGA found no magnetic order in half, and typically differed by a factor of two in the rest."}, "notes": ["The values leave out spin–orbit coupling.", "The remaining notes are on the crystal's structure and ground state.", "r²SCAN puts the magnetic metals Cr, Fe and Co too low in energy beside many of their compounds, so one that has been made can seem unstable, most of all where that element is among its competing phases.", "r²SCAN can give a metal moments that are too large, or that the real one lacks, and can choose the wrong order."], "caution": "Some of these results are doubtful; see the notes after them.", "structure": {"cell": {"a": 5.93}, "sites": [["V", "4a", 0, 0, 0], ["Fe", "4c", 0.25, 0.25, 0.25], ["Ir", "4d", 0.75, 0.75, 0.75], ["Zn", "4b", 0.5, 0.5, 0.5]], "relaxed_in": "r²SCAN", "starting_structure": "a calculated one from the Open Quantum Materials Database"}, "values": {"log_moment_slope_with_log_volume": 1.52, "hydrostatic_bulk_modulus_GPa": 199}, "ground_state": {"method": "r²SCAN", "program": "dft", "energy_above_hull_meV_per_atom": 77, "magnetic_order": "antiferromagnetic"}, "notes_on_the_results": {"notes": ["With 2% less and more volume (steps of 0.02 in ln V), and the shape and atoms relaxed, in the same magnetic order, the pressure changes by +4.12 and −3.83 GPa, which is a bulk modulus of 199 GPa.", "The integral of the spin density's size, which is 0.85 μB per atom, changes by −3.27% when squeezed and by +2.83% when stretched, so d ln m/d ln V is 1.52.", "Its elastic constants didn't settle whether the structure is mechanically stable, and these results are for it with its symmetry kept."]}, "run_times": {"this_property": ["r²SCAN relaxation in a fixed cell, 7 runs (8 atoms, 864 k-points, spin-polarised, 1 step): 8 to 28 s each on 16 vCPUs, summing to 94 s."]}}